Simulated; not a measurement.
{"formula": "CrSn2F6", "space_group": "C2/c", "property": "relaxed structure and formation energy", "method": {"name": "r²SCAN+U+rVV10 (U = 1 eV on Cr)", "program": "dft", "known_error": "On oxides and halides with a U in our tests, it missed measured formation enthalpies by 0.03 eV per atom and volumes by 2% on average; but in 131 F-rich crystals, r²SCAN+rVV10, mostly without a U, made every volume smaller than the measured one, by 6% on average. Its competing phases and elements may have used any of our builds. Put on one zero, their energies agreed within 0.13 meV per atom in nine of ten, but about one magnetic run in fifty ended in another state."}, "notes": ["A learned potential took the relaxation's first steps, and DFT finished it. No distortion of lower symmetry was looked for, except any that an order of spins or orbitals brings, so the crystal may be unstable against one.", "The values with spin–orbit coupling rest on a further run, with no atom moved and the spins started along c. All the others leave it out.", "The hull is built from a list of measured and predicted phases of these elements, in the same method. Most of those were relaxed by a learned potential and then loosely by DFT, which in a few left the potential's cell as it was.", "The energies of the metals with a U, and of O₂, F₂ and Cl₂, each have a shift that is fitted to measured formation enthalpies.", "In our tests on fluorides of Cr and Co, the method favoured the metal's higher valence by about 0.2 eV per metal atom, which bears on the energy above the hull.", "A label such as F1 counts that element's sites, in the structure's order.", "The formation energy is relative to Cr's fitted energy, grey Sn and F₂'s fitted energy.", "Our list of phases has no other structure of this formula, so none was compared.", "In our tests on five chlorides and bromides, the gap in r²SCAN with a U was up to 1.5 eV too narrow. We have tested no fluoride, whose gap may be several eV too narrow.", "r²SCAN+U+rVV10 can choose the wrong magnetic order, or give one to a crystal that really has none."], "caution": "Some of these results are doubtful; see the notes after them.", "structure": {"cell": {"a": 9.343, "b": 11.368, "c": 5.104, "beta": 104.04}, "sites": [["Cr", "4e", 0, 0.0881, 0.25], ["Sn", "8f", 0.1514, 0.3778, 0.0975], ["F", "8f", 0.1121, 0.3264, 0.4668], ["F", "8f", 0.1288, 0.0616, 0.6109], ["F", "8f", 0.1439, 0.1913, 0.0618]], "relaxed_in": "r²SCAN+U+rVV10 (U = 1 eV on Cr)", "before_relaxation": {"source": "a calculated one from the Alexandria database", "space_group": "C2/c", "cell": {"a": 9.755, "b": 12.273, "c": 5.261, "beta": 100.18}, "sites": [["Cr", "4e", 0, 0.0785, 0.25], ["Sn", "8f", 0.1605, 0.3793, 0.1129], ["F", "8f", 0.0836, 0.3837, 0.4827], ["F", "8f", 0.118, 0.0606, 0.6014], ["F", "8f", 0.1377, 0.2058, 0.1374]]}}, "values": {"formation_energy_eV_per_atom": -2.44, "energy_above_hull_meV_per_atom": 127, "band_gap_eV": 1.8, "gap_is_direct": true, "least_direct_gap_eV": 1.8, "density_g_per_cm3": 5.1, "volume_Å3_per_atom": 14.61, "magnetic_order": "ferromagnetic", "kind_of_order_is_decided_in_this_method": false, "net_moment_μB_per_formula_unit": 4.0, "formation_energy_with_spin_orbit_eV_per_atom": -2.432, "band_gap_with_spin_orbit_eV": 1.8, "dimensions_of_bonding": 3, "is_polar": false, "nearest_neighbours_Å": {"Cr–F": 1.96, "Sn–F": 2.09}, "neighbours": {"Cr": "6 F (2 at 1.96, 2 at 2.18 and 2 at 2.29 Å) [CrF₆ octahedron, uneven bonds, angles 81 to 115°]", "Sn": "5 F at 2.09 to 2.47 Å", "F1": "2 Sn at 2.09 and 2.47 Å (102° apart)", "F2": "2 Cr at 1.96 and 2.29 Å and 1 Sn at 2.33 Å", "F3": "2 Sn at 2.13 and 2.39 Å and 1 Cr at 2.18 Å"}, "shortest_distances_of_other_pairs_Å": {"Cr–Cr": 3.24, "Sn–Sn": 3.54, "Cr–Sn": 3.74}, "lowest_mixture_of_other_formulas": [{"formula": "SnF2", "space_group": "Pbcn", "share_of_atoms": 0.5, "formation_energy_eV_per_atom": -2.426, "structure_is_from": "our own calculations"}, {"formula": "CrF3", "space_group": "R-3c", "share_of_atoms": 0.444, "formation_energy_eV_per_atom": -3.045, "structure_is_from": "the Materials Project"}, {"formula": "Sn", "share_of_atoms": 0.056}], "energy_above_that_mixture_meV_per_atom": 127}, "notes_on_the_results": {"notes": ["The lowest orders that were compared lie within 1 meV per magnetic atom of each other, so in this method the crystal would order only below about 10 K, if at all, unless other pairs of spins couple more strongly.", "The crystal's relaxation moved far from the starting structure.", "Through its 6 F, Cr shares edges with 2 Cr, and corners with 8 Sn. Through its 5 F, Sn shares edges with 2 Sn, and corners with 4 Cr.", "The crystal's strongest bonds, judged by their lengths, formed chains before its relaxation, and now form a three-dimensional network. A bond that joins them, Sn–F, has shortened from 2.76 to 2.39 Å.", "The SnF₂ in the mixture lies 5 meV per atom below a measured form, which is in space group C2/c (COD 1523455).", "The magnetic order is undecided, since the lowest states are too close to rank with confidence.", "The gap depends on the order: in r²SCAN+U+rVV10 and on the same k-points, another state, with opposed spins and no net moment, has a gap that is 0.06 eV wider.", "Occupations of the d shells' natural orbitals, out of 1 for each spin, with U = 1 eV on Cr: Cr, majority 0.99 × 2, 0.98 × 2, 0.16 and minority 0.12, 0.06, 0.04 × 2, 0.03.", "The electrons with a U may settle in several states, and this is the lowest that a search found in this cell.", "The band gap is direct, at Γ. Both edges of the gap belong to the majority spin."]}, "run_times": {"relaxation_and_ground_state": ["The learned potential PET-OMat, first guess at the structure, which DFT may not use (18 atoms): 13 s on 4 vCPUs (AMD EPYC).", "r²SCAN+U+rVV10 single point, 22 runs (spin-polarised): from 8 s (18 atoms, 40 k-points, light settings) to 32 s (36 atoms, 64 k-points, light settings) on 16 vCPUs, summing to 5.5 min.", "r²SCAN+U+rVV10 single point, 4 runs (18 atoms, spin-polarised, light settings): from 12 s (24 k-points) to 25 s (36 k-points) on 4 vCPUs (AMD EPYC), summing to 67 s.", "r²SCAN+U+rVV10 search for the lowest filling of the orbitals, 2 runs (18 atoms, 12 k-points, spin-polarised, light settings): 21 to 95 s each on 4 vCPUs (AMD EPYC).", "r²SCAN+U+rVV10 relaxation, 2 runs (18 atoms, 36 k-points, spin-polarised): 12 s (2 steps) and 37 s (13 steps) on 16 vCPUs.", "r²SCAN+U+rVV10 single point with band energies, 3 runs (18 atoms, spin-polarised): from 13 s (24 k-points, bands at 17 k-points) to 35 s (144 k-points, bands at 92 k-points) on 16 vCPUs (AMD EPYC), summing to 70 s.", "r²SCAN+U+rVV10+SOC single point with band energies (18 atoms, 24 k-points, bands at 17 k-points): 21 s on 16 vCPUs (AMD EPYC).", "Together these used 2.3 vCPU-hours."]}}